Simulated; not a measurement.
{"step": "Ta(CH3)* + H* → Ta* + CH4*", "face": "Al₃Ta(110)", "about": "Part of a network of reactions for the thermal atomic layer deposition of Al3Ta on itself. The slab was cut from the crystal at rev-vdW-DF2's lattice (a = 3.846, c = 8.550 Å), and is 8.1 Å thick, with its lowest 57% of atoms held and Al outermost. In rev-vdW-DF2 it had the lowest surface energy of 23 endings of 9 low-index faces that aren't polar, each in its smallest cell, at chemical potentials midway between those of the film's equilibria with its two neighbouring solids. In rev-vdW-DF2's tests of this slab with Cl, CO and an adatom, a finer k-mesh than the energies' moved an energy of adsorption by up to 0.01 eV (0.7%), a wider cell (where the site was the same) by 0.01 eV (0.6%), and more held layers by 0.04 eV (2.3%), where the percentages are of those energies' mean size.", "method": "Plane-wave PAW DFT in our DFT code. rev-vdW-DF2 made the structures and vibrations, from starts that learned potentials proposed, and r²SCAN+rVV10, optB88-vdW and RPBE are single points on those structures. optB88-vdW is close kin to rev-vdW-DF2, so their agreement shows little, and RPBE has no dispersion, so it binds large fragments too weakly. A star marks what is adsorbed. Each fragment is alone in its cell on a clean face, where a film that grows is crowded and rough. Energies are electronic, with no zero-point energy unless they say so. The slab is Al66Ta18, with its lowest 48 atoms held, in a cell of 1.40 nm² by 25 Å, with a dipole correction. Its k-mesh is 2×2 shifted for structures and 3×3 for energies, which are extrapolated from a Gaussian smearing of 0.2 eV. Each energy had a search for lower electronic states. rev-vdW-DF2's also tested for a magnet, and the other methods have spin only where it found one. Wavenumbers are with the slab held still, so by the reduced mass the stretch of a bond to one of its atoms is too low, by up to about half where that atom is much the lighter. Reactants and products are each at their lowest found, and apart, from runs that aren't among those timed here. Atoms count as bonded within 1.22 times the sum of their covalent radii plus 0.1 Å, and hollows of different stacking aren't told apart.", "search": "The learned potential PET-MAD began 18 scans and 40 guesses with the bonds half made, and refined the lowest. Another learned potential climbed from 32 copies of the lowest tops. DFT tried 2 of the lowest paths, and a lower one may exist. Moves between sites and conformers are taken to be faster than the step. One calculator jumped between all these structures, which is the likely cause of any warning on its trajectory's energy.", "known_errors": ["Against 15 barriers of small molecules on Ru, Rh, Ir and NiAl, derived from measurements (three are those of functionals that match molecular beams, one of them RPBE), the mean absolute error was 0.41 eV (46% of the mean size) in rev-vdW-DF2, 0.50 (55%) in r²SCAN+rVV10, 0.35 (39%) in optB88-vdW and 0.16 (18%) in RPBE. On average rev-vdW-DF2 put the 7 from the gas 0.56 eV (77%) too low, the 5 splittings on the surface 0.29 eV (31%) too low and the 3 recombinations 0.28 eV (22%) too high. In rev-vdW-DF2, 29 differences between them of over 0.2 eV (0.87 on average) were 58% off, and 86% had the right sign. So rev-vdW-DF2 missed our pass mark (0.2 eV and 25%, with differences under 50% off and 85% right in sign). RPBE met it. Trends between faces are barely tested. No measured case had a halogen, a precursor or a large ligand, or was on Mo or a silicide.", "In all 26 whole reactions that were checked against tabulated enthalpies (of metal halides, carbonyls and RuO₄), all four methods put the way from the gaseous precursor to the film too far uphill, by a mean 1.6 to 1.9 eV a molecule (47% to 57% of the mean size). Their spread doesn't show this error, and how it's shared among the steps is unknown.", "A random 162 steps were searched again on PET-MAD alone, about three times as hard and from another seed. In rev-vdW-DF2 its top was over 0.1 eV lower (about 14% of a typical barrier) in 24, and that much higher in 11. Only 10 of the lower ones were converged saddles that lead to the products, and those were at most 0.5 eV lower.", "As a test of the program alone, VASP made r²SCAN+rVV10 single points on the same structures for 1099 steps of smaller fragments without spin. Its barriers differed from our DFT code's by a mean 0.004 eV (0.6% of their mean size), and by at most 0.03."], "outcome": "The top is a saddle that was converged on DFT's forces, with a negative curvature along its mode. DFT relaxations from its two sides gave the structures before and after it. Those could stop at 0.05 eV/Å, so either may be a shelf and no true minimum. It's the highest point of a path of several stages, not all of which DFT followed.", "top_above_the_reactants_eV": {"rev-vdW-DF2": 0.47, "r²SCAN+rVV10": 0.35, "optB88-vdW": 0.55, "RPBE": 0.39, "range": "0.20 eV, 45% of their mean size (0.20 eV without RPBE)"}, "reaction_energy_eV": {"rev-vdW-DF2": -0.05, "r²SCAN+rVV10": 0.06, "optB88-vdW": -0.06, "RPBE": -0.25, "range": "0.31 eV, 295% of their mean size (0.12 eV without RPBE)", "signs": "differ"}, "rates": {"about": "By transition-state theory, at kT/h over the highest in free energy of the top and the two sides, with no tunnelling, diffusion or count of equivalent paths. Where two fragments meet, a constant is per site, and is to be multiplied by both coverages. The adsorbate's atoms vibrate harmonically on a rigid slab, with imaginary modes and those under 50 cm⁻¹ raised to that, which understates the entropy of what is loosely bound.", "°C": [200, 300, 400], "forward": {"rev-vdW-DF2_zero_point_change_to_the_top_eV": 0.02, "rev-vdW-DF2_prefactor_over_the_top_at_300_°C_per_s": "8.5e+12", "log10_rate_constant_per_s": {"rev-vdW-DF2": [7.7, 8.7, 9.3], "r²SCAN+rVV10": [9.0, 9.7, 10.2], "optB88-vdW": [6.9, 7.9, 8.7], "RPBE": [8.5, 9.3, 9.9], "range": [2.1, 1.8, 1.5], "range_without_RPBE": [2.1, 1.8, 1.5]}}, "backward": {"rev-vdW-DF2_zero_point_change_to_the_top_eV": -0.14, "rev-vdW-DF2_prefactor_over_the_top_at_300_°C_per_s": "3.1e+10", "log10_rate_constant_per_s": {"rev-vdW-DF2": [6.5, 7.2, 7.7], "r²SCAN+rVV10": [9.0, 9.2, 9.4], "optB88-vdW": [5.6, 6.4, 7.0], "RPBE": [5.3, 6.2, 6.8], "range": [3.7, 3.0, 2.6], "range_without_RPBE": [3.4, 2.8, 2.4]}}}, "in_rev-vdW-DF2": {"apart": {"Ta(CH3)*": "Ta to 5 Al and 1 Ta", "H*": "H to 2 Al", "Ta*": "Ta to 6 Al and 1 Ta", "CH4*": "no bond to the slab"}, "along_the_path": {"before": {"eV_against_the_top_on_the_structures_mesh": -0.91, "parting_Ta1–C2_Å": 2.14, "forming_C2–H6_Å": 2.96, "bonded": "Ta to 5 Al and 1 Ta; H to 1 Al"}, "top": {"eV_against_the_top_on_the_structures_mesh": 0.0, "parting_Ta1–C2_Å": 2.21, "forming_C2–H6_Å": 1.45, "bonded": "Ta to 5 Al"}, "after": {"eV_against_the_top_on_the_structures_mesh": -0.25, "parting_Ta1–C2_Å": 2.33, "forming_C2–H6_Å": 1.13, "bonded": "Ta to 5 Al"}}, "at_the_top": {"bonds_to_the_slab_Å": {"Ta1–Al(s)": [2.58, 2.67, 2.68, 2.75, 2.82]}, "own_bonds_Å": {"Ta1–C2": 2.21, "C2–H3": 1.09, "C2–H4": 1.11, "C2–H5": 1.12, "Ta1–H6": 1.85}, "bader_charge_e": -1.01, "bader_charges_e": {"Ta1": -0.66, "C2": -0.33, "H3": 0.06, "H4": 0.04, "H5": 0.01, "H6": -0.12}, "work_function_eV": {"clean": 4.01, "with_it": 3.59}, "largest_move_of_a_slab_atom_Å": 0.29, "wavenumbers_cm-1": "991i 70 85 110 131 145 175 340 378 778 825 1139 1332 1392 1746 2758 2912 3046", "structure_Å": "Ta1 0.00 0.00 1.24; C2 0.43 -0.49 3.35; H3 0.86 -1.20 4.07; H4 0.77 0.53 3.60; H5 -0.69 -0.57 3.44; H6 1.07 -1.14 2.23; Al(s) 0.00 0.07 -1.34; Al(s) 1.32 2.14 0.12; Al(s) -1.35 -2.01 0.10; Al(s) -1.34 2.19 0.07; Al(s) 1.35 -2.01 0.12"}}, "notes_on_the_results": {"doubts": ["The minimum just before the top, with the reactants side by side, lies 0.49 eV below them apart, so the barrier from there is that much higher."]}, "run_times": ["a search for a fragment's poses with the learned potential PET-MAD (89 atoms): 211 s on 16 vCPUs (AMD EPYC).", "a search for a step's saddles with the learned potential PET-MAD (90 atoms): 1,473 s on 16 vCPUs (Intel Xeon).", "rev-vdW-DF2 search for a saddle and its ends in our DFT code, with the learned potential PET-MAD choosing the steps (90 atoms): 1,552 s on 16 vCPUs (Intel Xeon).", "rev-vdW-DF2 relaxation of a slab in our DFT code (84 atoms): 35 s on 16 vCPUs (AMD EPYC).", "rev-vdW-DF2 single point on a slab in our DFT code, with a search for lower electronic states, 3 runs (84 to 90 atoms): 18 to 448 s each on 16 vCPUs (AMD EPYC, Intel Xeon).", "r²SCAN+rVV10 single point on a slab in our DFT code, with a search for lower electronic states, 2 runs (84 to 90 atoms): 126 to 128 s each on 16 vCPUs (AMD EPYC).", "optB88-vdW single point on a slab in our DFT code, with a search for lower electronic states, 2 runs (84 to 90 atoms): 29 to 47 s each on 16 vCPUs (AMD EPYC).", "RPBE single point on a slab in our DFT code, with a search for lower electronic states, 2 runs (84 to 90 atoms): 28 to 40 s each on 16 vCPUs (AMD EPYC).", "searches for saddles and their ends with a learned potential, and not DFT (90 atoms): 14 s on one shared H100.", "rev-vdW-DF2 force constants of an adsorbate by finite differences in our DFT code (90 atoms): 547 s on 16 vCPUs (AMD EPYC)."]}